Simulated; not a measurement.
{"formula": "SrTaSbO6", "space_group": "P-31c", "property": "elastic stiffness", "method": {"name": "r²SCAN, from the stresses under strains of about 1% with the atoms relaxed, at 0 K", "program": "dft", "known_error": "In our tests of r²SCAN on semiconductors and insulators without moments, the bulk modulus was typically 6% from the measured one (167 crystals), and the shear modulus 4%, mostly too high (57)."}, "notes": ["The constants are the independent ones, in Voigt's notation, with x along a and y in the plane of a and b.", "The first three moduli are a polycrystal's, as Hill's means of Reuss's and Voigt's bounds, and they give the sound speeds and the Debye temperature. The hydrostatic bulk modulus is a single crystal's, in the limit of zero pressure. The minimum conductivity is Cahill's estimate of what vibrations alone would carry in the same solid fully disordered, at high temperature, and isn't the crystal's.", "An elastically stable crystal can still have unstable vibrations.", "The values leave out spin–orbit coupling.", "The remaining notes are on the crystal's structure and ground state.", "In a wide-gap oxide of Ti, V, Nb, Ta, Mo or W, the gap in r²SCAN is typically 0 to 15% below the measured edge of absorption, by our tests."], "structure": {"cell": {"a": 5.327, "c": 10.644}, "sites": [["Sr", "2b", 0, 0, 0], ["Ta", "2c", "1/3", "2/3", 0.25], ["Sb", "2d", "2/3", "1/3", 0.25], ["O", "12i", -0.0009, 0.3811, 0.1468]], "relaxed_in": "r²SCAN", "starting_structure": "a calculated one from the Alexandria database"}, "values": {"bulk_modulus_GPa": 101, "shear_modulus_GPa": 46.6, "young_modulus_GPa": 121, "poisson_ratio": 0.3, "elastically_stable": true, "elastic_constants_GPa": {"C11": 237, "C12": 118, "C13": 53.9, "C33": 99.6, "C44": 39.1, "C15": 15.7}, "density_g_per_cm3": 6.17, "hydrostatic_bulk_modulus_GPa": 87.3, "bulk_modulus_bounds_GPa": [87.3, 114], "shear_modulus_bounds_GPa": [42.4, 50.7], "universal_anisotropy_index": 1.3, "bulk_over_shear_modulus": 2.16, "young_moduli_along_x_y_z_GPa": [157, 157, 83.2], "linear_compressibilities_along_x_y_z_per_TPa": [1.55, 1.55, 8.37], "longitudinal_sound_speed_km_per_s": 5.13, "transverse_sound_speed_km_per_s": 2.75, "mean_sound_speed_km_per_s": 3.07, "debye_temperature_K": 374, "minimum_lattice_thermal_conductivity_W_per_m_K": 0.99}, "ground_state": {"method": "r²SCAN", "program": "dft", "energy_above_hull_meV_per_atom": 54, "magnetic_order": "none"}, "run_times": {"this_property": ["r²SCAN relaxation in a fixed cell for the elastic constants, 5 runs (18 atoms, 75 k-points): from 6 s (1 step) to 31 s (5 steps) on 16 vCPUs, summing to 1.8 min."]}}